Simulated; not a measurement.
{"series": "Hf0.5Zr0.5O2 with 2n Gd on cation sites and n anion vacancies, in a cell of 32 formula units, as a (111) film at +2% strain", "what_changes": "the number n", "about": "These values are gathered from the members' own records, and the series may have further members that aren't given here. A pair of members is compared in the methods that have both. The methods disagree on it if two put it in opposite orders, each by more than any stated margin, and it's otherwise too close to tell if one is within that margin. Signs are counted likewise. A percentage is null where the mean size is within the margin. Agreement between methods doesn't show that they're right.", "quantities": [{"quantity": "the monoclinic (P2₁/c) phase's energy over that of the polar phase in the film's named orientation, in meV per formula unit"}, {"quantity": "the tetragonal (P4₂/nmc) phase's energy over that of the polar phase in the film's named orientation, in meV per formula unit"}, {"quantity": "the best-oriented polar phase's energy over that of the polar phase in the film's named orientation, in meV per formula unit"}, {"quantity": "the polar phase's gap, in eV", "methods_and_checks": ["DFT, from structures that the learned potential PET-MAD proposed. Each semilocal functional has its own relaxations, and any other method is a single point on those of r²SCAN+rVV10. A film is a bulk cell, strained from its own composition's stress-free polar phase. The gap counts a defect's level. The nearest checks against measurements follow. The HSE06 gap, against a film of Hf0.5Zr0.5O2: 6% too high on 1 value (mark 10%). This met our marks."], "agreement": {"margin": 0.03, "all methods": {"on_each_pair's_order": {"agree": 3, "disagree": 0}}}}, {"quantity": "the barrier to uniform reversal by the tetragonal structure, in meV per formula unit"}, {"quantity": "the barrier to uniform reversal across the cation planes, in meV per formula unit"}, {"quantity": "the barrier on the lowest free path found, in meV per formula unit"}, {"quantity": "the polarisation that reverses by the tetragonal structure, in μC/cm²", "methods_and_checks": ["DFT, from structures that the learned potential PET-MAD proposed. Each semilocal functional has its own relaxations, and any other method is a single point on those of r²SCAN+rVV10. A film is a bulk cell, strained from its own composition's stress-free polar phase. The nearest checks against measurements follow, for r²SCAN+rVV10. The polarisation by the tetragonal route, against spontaneous ones inferred from Y-doped HfO2 films: 12% off on 3 values (mark 20%). This met our marks. That polarisation, against √3 times the remanent one of (111) HfO2 films with Ce, Y or Zr: 2.1 times as large on 5 values (mark 20%); the changes are 46% off; 2 of 2 go the right way. This missed our marks. A remanent value counts only the part of a film that is polar and switches."], "agreement": {"margin": 0.3, "all methods": {"on_each_pair's_order": {"agree": 1, "disagree": 0}}}}, {"quantity": "the polarisation that reverses across the cation planes, in μC/cm²", "methods_and_checks": ["DFT, from structures that the learned potential PET-MAD proposed. Each semilocal functional has its own relaxations, and any other method is a single point on those of r²SCAN+rVV10. A film is a bulk cell, strained from its own composition's stress-free polar phase. The nearest checks against measurements follow, for r²SCAN+rVV10. The polarisation by the tetragonal route, against spontaneous ones inferred from Y-doped HfO2 films: 12% off on 3 values (mark 20%). This met our marks. That polarisation, against √3 times the remanent one of (111) HfO2 films with Ce, Y or Zr: 2.1 times as large on 5 values (mark 20%); the changes are 46% off; 2 of 2 go the right way. This missed our marks. A remanent value counts only the part of a film that is polar and switches."]}]}